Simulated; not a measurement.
{"formula": "Sc4P3", "space_group": "I-43d", "property": "plasma frequency and Fermi velocity", "method": {"name": "r²SCAN", "program": "The DFT code and BoltzTraP2 26.3.1", "known_error": "In our tests on 28 metals, its plasma frequencies missed the measured ones by 13% in the median and were mostly too high, most of all in the magnets Fe and FeSn, at 1.7 and 2.6 times the measured."}, "notes": ["BoltzTraP2 interpolated the bands from 104 irreducible k-points. The sums over the Fermi surface are at 300 K, without spin–orbit coupling. The plasma frequency is Drude's, unscreened. All electrons are taken to have one mean free path λ, which isn't calculated. Correlations that make electrons heavier are left out."], "structure": {"cell": {"a": 7.929}, "sites": [["Sc", "16c", 0.0676, 0.0676, 0.0676], ["P", "12a", 0.375, 0, 0.25]], "relaxed_in": "r²SCAN", "starting_structure": "a calculated one, made by putting other elements into a structure from the Materials Project or the Crystallography Open Database and relaxing it with the learned potential PET-OMat"}, "values": {"plasma_frequency_eV": 2.64, "rms_fermi_velocity_1e5_m_per_s": 2.24, "resistivity_times_mean_free_path_1e-16_ohm_m2": 16.8}, "ground_state": {"method": "r²SCAN", "program": "dft", "energy_above_hull_meV_per_atom": 43, "magnetic_order": "none"}, "notes_on_the_results": {"notes": ["On their own k-mesh, these sums have 0.94 states per eV and atom at the Fermi level."]}, "run_times": {"this_property": ["r²SCAN single point with band energies, 2 runs (14 atoms, 6×6×6 k-mesh): 14 s (bands at 20 k-points) and 21 s (bands at 47 k-points) on 4 vCPUs (AMD EPYC).", "r²SCAN single point with band energies, 3 runs (14 atoms, 6×6×6 k-mesh): from 14 s (bands at 104 k-points) to 43 s (bands at 320 k-points) on 16 vCPUs, summing to 96 s.", "BoltzTraP2, band interpolation and Boltzmann transport, 3 runs (14 atoms, 6 bands): from 4 s (47 irreducible k-points) to 5 s (20 irreducible k-points) on 4 vCPUs (AMD EPYC), summing to 13 s.", "Together these used 29 vCPU-minutes."]}}